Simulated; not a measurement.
{"formula": "Sn3GeSe4", "space_group": "P2/c", "property": "Mössbauer parameters", "of": {"nucleus": "119Sn"}, "method": {"name": "r²SCAN+rVV10", "program": "dft", "known_error": "In our tests its isomer shifts missed 27 measured ones by 0.12 mm/s on average, and its splittings were typically a quarter off, and too large for tin(II)."}, "notes": ["The parameters are for atoms at rest. Velocities are for the γ ray of 23.87 keV. The splitting has the sign of eQVzz, for the excited level's tabulated quadrupole moment Q of −132 mb (Stone, IAEA, INDC(NDS)-0833, 2021). A site's number counts its element's sites in the structure's order.", "The isomer shift is against CaSnO₃ or SnO₂, from the density at the nucleus by a straight line that is fitted to the measured shifts of 27 sites. How well it ranks similar crystals hasn't been tested.", "Spin–orbit coupling is left out, which can move the gradients at and beside Sn. In our tests it moved some heavy elements' by next to nothing, and Bi's in Bi₂Se₃ by over half."], "caution": "The crystal's structure or ground state is in some doubt; see the notes after the results.", "structure": {"cell": {"a": 7.235, "b": 8.455, "c": 7.254, "beta": 109.52}, "sites": [["Sn", "2e", 0, 0.1268, 0.25], ["Sn", "2e", 0, 0.6426, 0.25], ["Sn", "2f", 0.5, 0.3636, 0.25], ["Ge", "2f", 0.5, 0.8483, 0.25], ["Se", "4g", 0.2521, 0.1301, 0.9918], ["Se", "4g", 0.2641, 0.3582, 0.5134]], "relaxed_in": "r²SCAN+rVV10", "starting_structure": "a calculated one from the Alexandria database"}, "values": {"sites": {"Sn1": {"isomer_shift_mm_per_s": 3.68, "quadrupole_splitting_mm_per_s": -0.12, "Vzz_1e21_V_per_m2": 1.37, "asymmetry": 0.29, "Vzz_axis": "towards a neighbouring Se"}, "Sn2": {"isomer_shift_mm_per_s": 3.57, "quadrupole_splitting_mm_per_s": 0.33, "Vzz_1e21_V_per_m2": -3.87, "asymmetry": 0.36, "Vzz_axis": "along b"}, "Sn3": {"isomer_shift_mm_per_s": 3.67, "quadrupole_splitting_mm_per_s": -0.04, "Vzz_1e21_V_per_m2": 0.51, "asymmetry": 0.5, "Vzz_axis": "at 71° to its shortest bond (to Se)"}}, "mean_isomer_shift_mm_per_s": 3.64}, "ground_state": {"method": "r²SCAN+rVV10", "program": "dft", "energy_above_hull_meV_per_atom": 59, "magnetic_order": "none"}, "notes_on_the_results": {"notes": ["By Löwdin's projections, Sn1's valence shell holds 1.88 s and 1.75 p electrons, of which the p orbital along the axis of Vzz holds 0.58 electrons, and the two across it 0.59 each on average; Sn2's valence shell holds 1.86 s and 1.79 p electrons, of which the p orbital along the axis of Vzz holds 0.63 electrons, and the two across it 0.58 each on average; Sn3's valence shell holds 1.87 s and 1.76 p electrons, of which the p orbital along the axis of Vzz holds 0.58 electrons, and the two across it 0.59 each on average. These counts move charge from anions to cations, so they compare only between sites with like neighbours, and to about 0.03 electron. In our tests an imbalance of under 0.2 electron followed the gradient poorly. In a few test crystals an s electron was worth about +3.6 mm/s of shift, and a p electron −0.4.", "The remaining notes are on the crystal's structure and ground state.", "Another structure of this formula, one from OQMD in space group Pm, lies 45 meV per atom below the crystal.", "The ground state's bands, in r²SCAN+rVV10, touch or overlap only slightly, and that functional can close a real gap."]}, "run_times": {"this_property": ["r²SCAN+rVV10 single point with electric field gradients, 2 runs (16 atoms): 39 s (210 k-points) and 73 s (480 k-points) on 16 vCPUs (Intel Xeon).", "r²SCAN+rVV10 single point (16 atoms, 210 k-points): 50 s on 16 vCPUs (Intel Xeon).", "Together these used 43 vCPU-minutes."]}}